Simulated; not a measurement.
{"formula": "YAg(SeO4)2", "space_group": "R-3", "property": "elastic stiffness", "method": {"name": "r²SCAN, from the stresses under strains of about 1% with the atoms relaxed, at 0 K", "program": "dft", "known_error": "In our tests of r²SCAN on semiconductors and insulators without moments, the bulk modulus was typically 6% from the measured one (167 crystals), and the shear modulus 4%, mostly too high (57)."}, "notes": ["The constants are the independent ones, in Voigt's notation, with x along a and y in the plane of a and b.", "The first three moduli are a polycrystal's, as Hill's means of Reuss's and Voigt's bounds, and they give the sound speeds and the Debye temperature. The hydrostatic bulk modulus is a single crystal's, in the limit of zero pressure. The minimum conductivity is Cahill's estimate of what vibrations alone would carry in the same solid fully disordered, at high temperature, and isn't the crystal's.", "An elastically stable crystal can still have unstable vibrations.", "The remaining notes are on the crystal's structure and ground state.", "r²SCAN puts Cu's and Ag's filled d levels too high, so such a compound's gap is typically 0.8 to 1.5 eV too narrow, and can close."], "values": {"bulk_modulus_GPa": 38.1, "shear_modulus_GPa": 14.8, "young_modulus_GPa": 39.3, "poisson_ratio": 0.33, "elastically_stable": true, "elastic_constants_GPa": {"C11": 60.7, "C12": 40.8, "C13": 25.4, "C33": 47.4, "C44": 21.8, "C14": 2.2, "C15": -0.3}, "density_g_per_cm3": 4.78, "hydrostatic_bulk_modulus_GPa": 37.1, "bulk_modulus_bounds_GPa": [37.1, 39.1], "shear_modulus_bounds_GPa": [13.7, 15.9], "universal_anisotropy_index": 0.85, "bulk_over_shear_modulus": 2.58, "young_moduli_along_x_y_z_GPa": [30.8, 30.8, 34.7], "linear_compressibilities_along_x_y_z_per_TPa": [6.25, 6.25, 14.4], "longitudinal_sound_speed_km_per_s": 3.48, "transverse_sound_speed_km_per_s": 1.76, "mean_sound_speed_km_per_s": 1.97, "debye_temperature_K": 244, "minimum_lattice_thermal_conductivity_W_per_m_K": 0.67}, "structure": {"cell": {"a": 5.141, "c": 21.967}, "sites": [["Ag", "3a", 0, 0, 0], ["Y", "3b", 0, 0, 0.5], ["Se", "6c", 0, 0, 0.2552], ["O", "6c", 0, 0, 0.3287], ["O", "18f", -0.0066, 0.2972, 0.228]], "relaxed_in": "r²SCAN", "starting_structure": "a calculated one from the Alexandria database"}, "ground_state": {"method": "r²SCAN", "program": "dft", "energy_above_hull_meV_per_atom": 50, "magnetic_order": "none"}, "run_times": {"this_property": ["r²SCAN relaxation in a fixed cell for the elastic constants, 5 runs (12 atoms, 108 k-points): from 7 s (1 step) to 13 s (5 steps) on 16 vCPUs (AMD EPYC), summing to 56 s."]}}